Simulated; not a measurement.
{"formula": "BaSc2As2", "space_group": "I4/mmm", "property": "electric field gradients and quadrupole couplings", "method": {"name": "r²SCAN+rVV10", "program": "dft", "known_error": "In our tests on 74 crystals, none a known magnet or with a U, 83 quadrupole couplings lay typically 10% from the measured ones, but small ones can be far off, and in four salts with nearly degenerate d orbitals Fe's Mössbauer splittings were mostly 1.6 to 3 times too large."}, "notes": ["The gradients are for atoms at rest. Vzz is the tensor's principal value of largest size. A coupling is the size of eQVzz/h, for the isotope's tabulated quadrupole moment Q (Stone, IAEA, INDC(NDS)-0833, 2021).", "The gradients are those of the magnetic state, whose order, uneven filling of the orbitals or slight distortion can give a site a gradient or an asymmetry that the structure's symmetry forbids. Where it makes a site's atoms differ, the largest is given. An NQR line leaves out the hyperfine field of that order, which would split it.", "The remaining notes are on the crystal's structure and ground state.", "r²SCAN+rVV10 can give a metal moments that are too large, or that the real one lacks, and can choose the wrong order."], "caution": "Some of these results are doubtful; see the notes after them.", "values": {"sites": {"Ba": {"Vzz_1e21_V_per_m2": -4.18, "asymmetry": 0.0, "isotope": "137Ba", "quadrupole_coupling_size_MHz": 23.9, "highest_NQR_line_MHz": 11.9}, "Sc": {"Vzz_1e21_V_per_m2": 1.88, "asymmetry": 0.0, "isotope": "45Sc", "quadrupole_coupling_size_MHz": 10.0, "highest_NQR_line_MHz": 2.15}, "As": {"Vzz_1e21_V_per_m2": 3.11, "asymmetry": 0.0, "Vzz_axis": "along c", "isotope": "75As", "quadrupole_coupling_size_MHz": 23.4, "highest_NQR_line_MHz": 11.7}}}, "structure": {"cell": {"a": 4.41, "c": 13.724}, "sites": [["Ba", "2a", 0, 0, 0], ["Sc", "4d", 0, 0.5, 0.25], ["As", "4e", 0, 0, 0.3659]], "relaxed_in": "r²SCAN+rVV10", "starting_structure": "a calculated one from the Alexandria database"}, "ground_state": {"method": "r²SCAN+rVV10", "program": "dft", "energy_above_hull_meV_per_atom": 70, "magnetic_order": "antiferromagnetic"}, "notes_on_the_results": {"notes": ["By Löwdin's projections, As's p orbital along the axis of Vzz holds 1.34 electrons, and the two across it 1.39 each on average. These counts move charge from anions to cations, so they compare only between sites with like neighbours, and to about 0.03 electron. In our tests an imbalance of under 0.2 electron followed the gradient poorly.", "At Ba and Sc, a coarser mesh of k-points may change the gradient by up to a quarter, or by 0.04 × 10²¹ V/m² where it is small."]}, "run_times": {"this_property": ["r²SCAN+rVV10 single point with electric field gradients, 2 runs (10 atoms, spin-polarised): 15 s (726 k-points) and 44 s (1,452 k-points) on 16 vCPUs (AMD EPYC).", "r²SCAN+rVV10 single point (10 atoms, 392 k-points, spin-polarised): 20 s on 16 vCPUs (AMD EPYC).", "Together these used 21 vCPU-minutes."]}}